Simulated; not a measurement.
{"formula": "C12H12Br2CdN2O2", "space_group": "P-1", "property": "point defect", "of": {"defect": "C vacancy", "site": ["C", "2i", 0.409, 0.8349, 0.5164]}, "method": {"name": "r²SCAN+rVV10 supercell at one k-point, searched from several starting structures in PBEsol, corrected for its size, and set against HSE06's band edges", "program": "VASP 6.6.1, with our DFT code for the band edges and the permittivity, and pydefect 0.10.1 for the correction"}, "notes": ["Charges from +2 to −2 were calculated, in a supercell of 124 atoms whose images lie 10.7 Å apart. There, at one mean-value k-point, away from Γ, VASP relaxed twelve defect structures with PBEsol, and then, with r²SCAN+rVV10, the best at each charge that the defect held. A relaxation stops, often at its first step in the second functional, once it is predicted to gain under 4 meV more in the first or 8 meV in the second, and that gain is counted. One that runs out of steps may have up to 50 meV left. The size correction (after Kumagai and Oba) uses a static permittivity of 4.1 to 5.9 by axis. Of three sites it is on the one that is lowest at a charge of 0, by 0.48 and 1.00 eV in PBEsol. Its other charges were started only there, and on another site its levels may differ. Of the six sites that C has, only three were calculated.", "The remaining notes are on the crystal's structure and ground state.", "The gap in r²SCAN+rVV10 is typically 20 to 30% too narrow, by our tests."], "caution": "Some of these results are doubtful; see the notes after them.", "values": {"host_band_gap_eV": 3.48, "stable_charges": [0], "further_charges_may_be_stable": true, "transition_levels": [], "formation_energy_with_fermi_level_at_valence_band_top_eV": {"0": 0.89, "-1": 4.56}, "formation_energy_with_fermi_level_in_mid_gap_eV": 0.89, "growth_for_these_energies": {"chemical_potentials_from_elements_at_0_K_eV": {"C": 0.0}, "in_equilibrium_with": ["the phases into which the crystal would decompose, in its place", "elemental C", "solid CH₄ from the Materials Project", "solid H₂O from the Materials Project", "solid Cd(NH₃)₂Br₂ (structure by analogy)", "solid NH₄Br from the Materials Project", "solid Cd(OH)Br from our own calculations"]}}, "structure": {"cell": {"a": 4.011, "b": 7.966, "c": 9.972, "alpha": 83.56, "beta": 83.28, "gamma": 84.32}, "sites": [["N", "2i", 0.0224, 0.2136, 0.7972], ["H", "2i", 0.0359, 0.6003, 0.0653], ["H", "2i", 0.0717, 0.909, 0.6873], ["H", "2i", 0.1689, 0.4154, 0.332], ["H", "2i", 0.1951, 0.5907, 0.7535], ["H", "2i", 0.3896, 0.6125, 0.1505], ["H", "2i", 0.3374, 0.7063, 0.5263], ["Cd", "1a", 0, 0, 0], ["C", "2i", 0.0242, 0.508, 0.7216], ["C", "2i", 0.1151, 0.6182, 0.1634], ["C", "2i", 0.1921, 0.2382, 0.6802], ["C", "2i", 0.264, 0.9472, 0.6072], ["C", "2i", 0.3555, 0.1132, 0.5914], ["C", "2i", 0.409, 0.8349, 0.5164], ["O", "2i", 0.2161, 0.4004, 0.6263], ["Br", "2i", 0.4208, 0.188, 0.1024]], "relaxed_in": "r²SCAN+rVV10", "starting_structure": "a measured one from the Crystallography Open Database"}, "ground_state": {"method": "r²SCAN+rVV10", "program": "our DFT code", "energy_above_hull_meV_per_atom": 217, "magnetic_order": "none"}, "notes_on_the_results": {"notes": ["Aligned by the mean electrostatic potential, HSE06's valence-band top lies 0.39 eV below r²SCAN+rVV10's, and its conduction-band bottom 0.34 eV above r²SCAN+rVV10's, whose gap is 2.74 eV with the supercell's settings. Unless it is said below, a deep level stays put while those edges move, so its depth changes by that edge's shift.", "No negative state was found to be stable in the gap (though the crossing (0/−1) lies only 0.19 eV inside the conduction band).", "At a charge of 0, one H atom nearby moves 2.0 Å, into the empty site, and then has 1 C at 1.10 Å, while one other H atom moves 1.5 Å towards the site, and 3 atoms have between them formed 1 C–H bond of 1.10 Å and 1 C–C bond of 1.51 Å. At a charge of +1, with one unpaired electron and 59% of the atoms' spin on two N and two C, one H atom nearby moves 2.1 Å, into the empty site, and then has 1 C at 1.11 Å, while one other H atom moves 1.4 Å towards the site, and 3 atoms have between them formed 1 C–H bond of 1.11 Å and 1 C–C bond of 1.50 Å.", "By these energies the crystal can't form from Br₂, H₂, N₂ and O₂ at 1000 K and 1 bar (−1.08 eV for Br, −0.71 eV for H, −1.03 eV for N and −1.10 eV for O), so, of the growths that its competing phases allow, the one that needs the least of those gases is taken, whether or not it is the best. These energies put the crystal 217 meV per atom above its competing phases of other formulas, so it is taken as level with them, which narrows the chemical potentials' range or fixes them.", "At a charge of +1 the defect can capture an electron from the conduction-band bottom, which frees 3.28 eV. Its luminescence isn't settled, since its level (+1/0) turns on whether one of its orbitals moves with a band edge, which is in doubt, so these numbers are only for information. The atoms then move, by 3.3 amu^½ Å in mass-weighted distance, and give 0.36 eV to phonons, so the emission peaks at 2.93 eV. Of that relaxation, 0.15 eV is the correction for the cell's size, mostly for the ions' polarisation beyond it. The motion and its forces are only those within the cell. By the forces that set off that motion, the phonons' mean energy is 96 meV, and so the Huang–Rhys factor is 3.7. That makes the band 0.44 eV wide at half its height in the cold, and 0.45 eV at 300 K. The two states' parabolas cross 6.0 eV up, which is the classical barrier to capture without light. Any error in HSE06's gap passes into these energies.", "The energy at a charge of +1 turns on whether one of its orbitals shifts with a band edge from r²SCAN to HSE06, so neither that nor its levels are settled. Whether a charge more positive than 0 is stable isn't known, since that turns on an energy that this method can't give.", "These numbers aren't settled, and are only for information. With the Fermi level at the valence-band top, the formation energy came out at 3.01 eV at a charge of +2 and 0.70 eV at +1. Counted from the valence-band top, the runs put the level (+1/0) at 0.19 eV.", "No growth is in equilibrium with so unstable a crystal. Its own atoms' chemical potentials are on average 0.22 eV higher than those that are used, and one element's may be many times that, which would shift the formation energies, but not the levels.", "At a charge of −1, where it isn't stable, the last carriers may be the band's own, which only so small a cell holds near the defect. Only the nearest neighbours are listed, so longer bonds may be left out. HSE06 often makes so wide a gap too narrow, by a few tenths of an eV or, in the widest, by over 2 eV, so levels may lie further from one edge or both than is given, and one just inside the true gap may be missed. The edges' error also passes into the formation energies of charged states, and of those with a shallow or localised carrier."], "on_the_method": {"known_error": "This sort of defect wasn't checked systematically, but donors' levels deeper than 0.1 eV were 0.4 eV from measured ones on average, and anion vacancies' 0.6 eV; formation energies were 0.5 eV off for Schottky and Frenkel pairs, nearly all in halides, and a like calculation of neutral oxygen vacancies was 0.8 eV off."}}, "run_times": {"this_property": ["Our DFT code, r²SCAN single point, 2 runs (31 atoms): 7 s (36 k-points) and 19 s (144 k-points) on 16 vCPUs (AMD EPYC).", "Our DFT code, r²SCAN single point with band energies, 3 runs (31 atoms, 36 k-points): from 6 s (bands at 15 k-points) to 15 s (bands at 114 k-points) on 16 vCPUs (AMD EPYC), summing to 30 s.", "Our DFT code, HSE06 single point with band energies (31 atoms, 36 k-points, bands at 2 k-points): 3.4 min on 16 vCPUs (AMD EPYC).", "Our DFT code, r²SCAN single point with band energies (31 atoms, 64 k-points, bands at 4 k-points): 8 s on 16 vCPUs (AMD EPYC).", "Our DFT code, r²SCAN DFPT Γ-point phonons, permittivity and Born charges with their ground state (31 atoms, 56 k-points, further k-points of its own for the field's response): 85 s on 16 vCPUs (AMD EPYC).", "pydefect, finite-size charge corrections, 12 runs: 2 to 4 s each on 4 vCPUs, summing to 34 s.", "Its runs, timed or not, include those on the perfect crystal, and any on an element, but not those behind its hull of competing phases."]}}